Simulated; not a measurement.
{"formula": "RbTl(BH4)2", "space_group": "R-3m", "property": "band gap", "method": {"name": "HSE06, without phonons or spin–orbit coupling, but for the values that name the coupling", "program": "dft", "known_error": "In our tests on 56 compounds of Tl, Pb or Bi, HSE06 without spin–orbit coupling missed the measured gap by 0.5 eV on average, and was usually too wide."}, "notes": ["The change that spin–orbit coupling makes to the gap is from HSE06 made self-consistent with it.", "In our tests on 16 gaps under 4 eV, HSE06 with the coupling was 0.2 eV narrower than measured on average, and it can be 1 eV narrower in an ionic crystal.", "Coordinates of k are in the reciprocal axes of the conventional cell."], "structure": {"cell": {"a": 4.903, "c": 23.119}, "sites": [["Rb", "3a", 0, 0, 0], ["Tl", "3b", 0, 0, 0.5], ["B", "6c", 0, 0, 0.2492], ["H", "6c", 0, 0, 0.3023], ["H", "18h", 0.136, 0.864, 0.7687]], "relaxed_in": "r²SCAN", "starting_structure": "a calculated one, made by putting other elements into a structure from the Materials Project or the Crystallography Open Database and relaxing it with the learned potential PET-OMat"}, "values": {"band_gap_eV": 5.57, "gap_type": "indirect", "valence_top_at": "zone-boundary point k = (0, 0, 1.5)", "conduction_bottom_at": "zone-boundary point k = (0, 0.5, 1)", "least_direct_gap_eV": 5.63, "least_direct_gap_at": "zone-boundary point k = (0, 0, 1.5)", "band_gap_with_spin_orbit_eV": 5.2, "gap_type_with_spin_orbit": "direct, or nearly so", "least_direct_gap_with_spin_orbit_eV": 5.2}, "ground_state": {"method": "r²SCAN", "program": "dft", "energy_above_hull_meV_per_atom": 6, "band_gap_eV": 4.96, "band_gap_with_spin_orbit_eV": 4.57, "magnetic_order": "none"}, "run_times": {"this_property": ["HSE06 single point with band energies, 2 runs (12 atoms, bands at 2 k-points): 10 s (32 k-points) and 11 s (25 k-points) on 16 vCPUs (Intel Xeon).", "HSE06+SOC single point with band energies (12 atoms, 25 k-points, bands at 2 k-points): 33 s on 16 vCPUs (Intel Xeon).", "Together these used 14 vCPU-minutes."]}}